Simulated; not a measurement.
{"property": "capture of carriers at a defect's level", "host": "zinc-blende InP", "formula": "InP", "space_group": "F-43m", "defect": "Ru on a site of In", "symbol": "Ru_In", "level": "(+1/0)", "series": ["Capture at the levels of Ru_In in zinc-blende InP", "Capture at the (+1/0) level of Ru_In in zinc-blende InP, alone and with a neighbouring defect", "Capture at the (+1/0) level of defects on a site of In in zinc-blende InP", "Capture at the (+1/0) level of Ru on a cation's site, in several hosts"], "method": "Every value is calculated by DFT, and not measured, in our plane-wave PAW DFT code. Each is under its method's name: the screened hybrid HSE06; DD-r²SCAN, which is r²SCAN with a share of 1/ε∞ = 0.103 of unscreened exact exchange; the middle-range hybrid HISS; or plain r²SCAN, whose gap is too narrow. The cell has 216 sites, on r²SCAN's lattice, with one mean-value k-point and smooth cutoffs centred on 360 eV (HSE06 and HISS) and 450 eV (DD-r²SCAN and r²SCAN). Each charge's start came from a search of many sites, shapes and spins in r²SCAN and HSE06. HSE06 relaxed those starts. To find two states that a downhill path joins, one charge's structure is then given the other charge and relaxed. Each method relaxed both states at those spins, and followed each along the line through the minima, with closed shells kept unpolarised. Lower electronic states were searched for at both minima's structures, and not at the other points. The points take a looser SCF tolerance than the default, which moved a test's energy by under 0.2 meV. Where the carrier leaves its orbital on the defect, the difference of the two curves is extended as a straight line. Levels have Kumagai and Oba's correction (Phys. Rev. B 89, 195205), and count from that method's own band edges. The ions beyond the cell are added, as a second vibration that a point charge displaces, to the relaxation energies, Huang–Rhys factors, light, barriers and cross-sections. Cross-sections follow Alkauskas, Yan and Van de Walle (Phys. Rev. B 90, 075202), on each method's anharmonic curves. All take HSE06's electron–phonon coupling with the bands within 26 meV of the edge, uncorrected for the cell's charge, and a point charge's Sommerfeld factor at HSE06's harmonic mean mass. That analysis is by our own code. There is no spin–orbit coupling, dispersion term, vibrational entropy or narrowing of the gap by vibrations.", "lab_check": {"result": "This kind missed most of the marks that were set before it was compared with measurements. Only its levels passed. The figures are HSE06's, mostly for Si, Ge and GaN, and no gate oxide or silicon nitride was checked.", "levels": "Passed in HSE06 and DD-r²SCAN, and missed in the other two. 55 of 57 were found, and missed by 0.13 eV on average (10% of the gap), and by up to 0.67. DD-r²SCAN's missed by 0.13, HISS's by 0.18 and r²SCAN's by 0.28. Differences within a host missed by 0.14 eV, which is 90% of their mean size, though those over 0.2 eV had the right sign in 93% of pairs. The only three in oxides (Ga₂O₃ and ZnO) were all about 0.4 eV too shallow (34 to 71% of their depth). HSE06's gaps of GaN and AlN are 8% too narrow, and the other hybrids' 5 to 16% too wide. Oxides' gaps may be further off.", "relaxation_energies": "Missed. 20 were too large by 0.17 eV on average (53% of the measured mean), as an offset and not a factor, and the other hybrids' were larger still. In GaN about 0.07 eV of that comes from how the measured ones are defined. Changes within a host were good to 28%, and those over 0.1 eV had the right sign in 96% of pairs. Ten phonon energies were 37% too low, largely as they leave out the ions beyond the cell.", "light": "Missed. All 16 energies were too low, by 0.45 eV on average (17%; DD-r²SCAN's missed by 12% and HISS's by 11%) and by up to 1.3 in ZnO, though changes over 0.2 eV within a host all had the right sign. Ten widths in GaN were within 11% on average, but their order was unreliable.", "cross_sections": "Missed badly. 30 of 44 got a value. The 16 that release under three times their relaxation energy were off by a median factor of 10, and by up to 10⁵. The other 14 were off by a median factor of about 6,000, and by up to 10¹⁰ or more, nearly all too low, as were all 7 at attractive centres.", "barriers": "Missed. The cross-sections' own had a value for only 11, which missed by 0.02 eV on average, or as much as their size. Of the 16 classical barriers on the curves, 8 were under 0.1 eV, and the rest were 0.12 to 2.3 eV. So a high barrier or a small cross-section here doesn't show that the real capture is slow."}, "known_error": "A random sample, of 69 levels of 25 defects, was repeated in HSE06 in a cell about twice as large, at one k-point. In gaps over 2 eV the levels moved by 0.3% of the gap on average, the relaxation energies by 1.5% of their mean and the barriers by 5% of theirs. In narrower gaps those were 1.3%, 7% and 27%, the last mostly in a few cases. Cross-sections typically moved under twofold, but at worst by over 10⁵ (in Ge). By the later, fuller set of those repeats, about one in nine distances between the minima, and one in seven Huang–Rhys factors, moved by 10% or more. Searching 26 crossings in all coordinates changed their barriers by about 20% of their mean, and lowered 5 by over 0.1 eV. In a small cell, VASP's HSE06 repeated 172 sums of the two relaxation energies to 0.3% of their mean in the wider gaps, and to 0.5% in the narrower. In one more it ended in another electronic state, and was 55% higher. A barrier that rests on an extended curve is rough. Searching 47 defects again, with three times the random moves, found a state that was over 0.1 eV lower at 5 of their 154 stable charges (3%), all in oxides.", "definitions": "Q is the mass-weighted distance along the straight line from the higher charge's minimum (x = 0) to the lower's (x = 1). A charge's relaxation energy is its energy at the other's structure above its own minimum. Its phonon energy is from the cell's curvature along Q about that minimum, and its Huang–Rhys factor counts the phonons in its relaxation. A barrier on the curves is the least classical energy at which the two states meet, with the carrier at its band's edge. Tunnelling or a crossing off the line can make a real activation energy far lower, and a repulsive centre's field adds to it. Marcus's is (released − λ)²/4λ, for the mean relaxation energy λ, where the two are within twofold. A capture is inverted if it releases more than the final charge's relaxation energy. Light's energies are vertical ones, between the level and that band's edge. They're given where they lie in the gap and both charges keep the carrier on the defect, and don't show that it glows. A width is at half height, for a Gaussian. It takes one vibration along the line for all those in the cell, and so is narrower than they would give wherever soft and stiff ones both take part. A cross-section is for direct capture by many phonons alone, into one final structure, and is the coefficient over √(3kT/m), with the density-of-states mass. It leaves out capture through excited or hydrogen-like states, other vibrations, Auger capture and light, so a real one can be far larger. The carrier is taken to be in its band, though many oxides trap holes by themselves. A host's atom between the sites, with an empty site beside it, has sometimes just swung aside by about 1 Å, with its bonds whole. A small v is a vacancy.", "notes_with_values_in_HSE06_unless_they_name_another_method": ["Some of these results are doubtful; see the notes after them."], "band_gap_eV": {"HSE06": 1.35, "DD-r²SCAN": 1.48, "HISS": 1.73, "r²SCAN": 1.03}, "level_above_valence_band_eV": {"HSE06": 0.83, "DD-r²SCAN": 0.87, "HISS": 0.86, "r²SCAN": 0.68}, "distance_between_the_minima_u½Å": {"HSE06": 2.51, "DD-r²SCAN": 2.44, "HISS": 2.53, "r²SCAN": 2.33}, "longest_move_of_an_atom_Å": {"HSE06": 0.14, "DD-r²SCAN": 0.13, "HISS": 0.15, "r²SCAN": 0.12}, "part_of_each_relaxation_energy_from_ions_beyond_the_cell_eV": 0.03, "states": [{"charge": 1, "net_spin_μB": 0, "structure_in_HSE06": "One Ru lies on a 4-fold site of In, with 4 P at 2.29 Å.", "relaxation_energy_eV": {"HSE06": 0.19, "DD-r²SCAN": 0.19, "HISS": 0.24, "r²SCAN": 0.16}, "phonon_energy_meV": {"HSE06": 15, "DD-r²SCAN": 15, "HISS": 17, "r²SCAN": 14}, "Huang_Rhys_factor": {"HSE06": 12.0, "DD-r²SCAN": 11.0, "HISS": 13.0, "r²SCAN": 9.8}}, {"charge": 0, "net_spin_μB": 1, "structure_in_HSE06": "One Ru lies on a 4-fold site of In, with 4 P at 2.30 to 2.36 Å.", "relaxation_energy_eV": {"HSE06": 0.2, "DD-r²SCAN": 0.19, "HISS": 0.24, "r²SCAN": 0.16}, "phonon_energy_meV": {"HSE06": 15, "DD-r²SCAN": 15, "HISS": 17, "r²SCAN": 14}, "Huang_Rhys_factor": {"HSE06": 12.0, "DD-r²SCAN": 11.0, "HISS": 13.0, "r²SCAN": 9.7}}], "electron_capture": {"reaction": "Ru_In(+1) + e⁻ → Ru_In(0)", "centre": "attractive", "energy_released_eV": {"HSE06": 0.52, "DD-r²SCAN": 0.61, "HISS": 0.87, "r²SCAN": 0.34}, "barrier_rests_on_an_extended_curve_in": "HSE06, DD-r²SCAN, HISS and r²SCAN", "barrier_on_the_curves_eV": {"HSE06": 0.13, "DD-r²SCAN": 0.23, "HISS": 0.41, "r²SCAN": 0.06}, "Marcus's_barrier_eV": {"HSE06": 0.13, "DD-r²SCAN": 0.24, "HISS": 0.42, "r²SCAN": 0.05}, "emitted_light_eV": {"HSE06": 0.32, "DD-r²SCAN": 0.42, "HISS": 0.63, "r²SCAN": 0.19}, "its_width_at_0_K_eV": {"HSE06": 0.14, "DD-r²SCAN": 0.14, "HISS": 0.16, "r²SCAN": 0.13}, "absorbed_light_that_frees_the_carrier_eV": {"HSE06": 0.71, "DD-r²SCAN": 0.79, "HISS": 1.11, "r²SCAN": 0.5}, "doubts_on_the_cross_section": "An attractive centre often captures much faster through its hydrogen-like states.", "direct_multiphonon_cross_section_at_300_K_cm²": {"HSE06": 5.8e-18, "DD-r²SCAN": 3.1e-19, "HISS": 1.5e-21, "r²SCAN": 5.6e-17}, "its_range_among_the_hybrids_in_decades": 3.6, "in_HSE06": {"coupling_eV_per_u½Å": 0.0012, "coupling_taken_at": "Ru_In(0)", "Sommerfeld_factor_at_300_K": 3.8, "coefficient_at_300_K_cm³_per_s": 2.4e-10, "cross_section_cm²": {"150 K": 1.1e-18, "450 K": 1.3e-17}, "its_activation_energy_near_300_K_eV": 0.06}}, "hole_capture": {"reaction": "Ru_In(0) + h⁺ → Ru_In(+1)", "centre": "neutral", "energy_released_eV": {"HSE06": 0.83, "DD-r²SCAN": 0.87, "HISS": 0.86, "r²SCAN": 0.68}, "barrier_on_the_curves_eV": {"HSE06": 0.63, "DD-r²SCAN": 0.79, "HISS": 0.48, "r²SCAN": 0.53}, "Marcus's_barrier_eV": {"HSE06": 0.51, "DD-r²SCAN": 0.62, "HISS": 0.4, "r²SCAN": 0.44}, "emitted_light_eV": {"HSE06": 0.64, "DD-r²SCAN": 0.68, "HISS": 0.62, "r²SCAN": 0.53}, "its_width_at_0_K_eV": {"HSE06": 0.14, "DD-r²SCAN": 0.14, "HISS": 0.16, "r²SCAN": 0.13}, "absorbed_light_that_frees_the_carrier_eV": {"HSE06": 1.03, "DD-r²SCAN": 1.06, "HISS": 1.1, "r²SCAN": 0.84}, "doubts_on_the_cross_section": "In HSE06 the capture releases over three times its relaxation energy, where one vibration gives far too little, and other routes usually take over.", "direct_multiphonon_cross_section_at_300_K_cm²": {"HSE06": 1.9e-21, "DD-r²SCAN": 8.9e-23, "HISS": 3.2e-20, "r²SCAN": 3.3e-20}, "its_range_among_the_hybrids_in_decades": 2.6, "in_HSE06": {"coupling_eV_per_u½Å": 0.011, "coupling_taken_at": "Ru_In(+1)", "Sommerfeld_factor_at_300_K": 1.0, "coefficient_at_300_K_cm³_per_s": 2.7e-14, "cross_section_cm²": {"150 K": 7.8e-24, "450 K": 7.3e-20}, "its_activation_energy_near_300_K_eV": 0.23}}, "agreement_between_methods": {"the_level_lies": {"in the gap's upper half": "HSE06, DD-r²SCAN and r²SCAN", "in the gap's lower half": "HISS"}, "the_lower_barrier_on_the_curves_is": {"the electron's": "HSE06, DD-r²SCAN, HISS and r²SCAN"}, "the_electron's_capture_is": {"inverted": "HSE06, DD-r²SCAN, HISS and r²SCAN"}, "the_hole's_capture_is": {"inverted": "HSE06, DD-r²SCAN, HISS and r²SCAN"}, "range_of_λ_among_the_hybrids_as_percent_of_its_mean": 25}, "atoms_in_HSE06": {"orbital_that_takes_the_carrier": "By Löwdin's projections at x = 0.5 and one k-point, which can make like atoms differ, it has 37% on Ru1 (mostly d) and 20% on P1 (mostly p), and 6% on the half of the atoms that is furthest from the defect.", "bonds_and_near_distances_that_change_most_Å_from_+1_to_0": ["P1–Ru1 2.286 → 2.355", "In4–P1 2.633 → 2.573", "In3–P1 2.633 → 2.573", "P1–In5 2.633 → 2.575", "In2–P3 2.632 → 2.584", "In1–P2 2.632 → 2.584"], "columns": "atom | place at x = 0, in Å from the defect's middle | move to x = 1, in Å | moments at x = 0 and 1, in μB | Bader charges likewise", "nearest_atoms": ["Ru1 | 0.00 0.00 0.00 | -0.04 0.04 -0.04 | 0.00 0.54 | 0.20 0.22", "P1 | -1.32 1.32 -1.32 | -0.08 0.08 -0.08 | 0.00 0.10 | -0.71 -0.86", "P2 | 1.32 -1.32 -1.33 | 0.02 -0.02 0.06 | 0.00 0.02 | -0.71 -0.72", "P3 | 1.32 1.33 1.32 | 0.02 -0.06 0.02 | 0.00 0.02 | -0.71 -0.72", "P4 | -1.33 -1.32 1.32 | 0.06 -0.01 0.01 | 0.00 0.02 | -0.71 -0.72", "In1 | 2.92 -2.91 0.02 | 0.01 -0.01 0.00 | 0.00 0.03 | 0.97 0.96", "In2 | 2.92 -0.02 2.92 | 0.01 0.00 0.01 | 0.00 0.03 | 0.97 0.96", "In3 | -2.92 2.92 0.02 | -0.02 0.02 -0.05 | 0.00 0.01 | 0.97 0.97", "In4 | -2.92 -0.02 -2.92 | -0.02 0.05 -0.02 | 0.00 0.01 | 0.97 0.97", "In5 | 0.02 2.92 -2.92 | -0.05 0.02 -0.01 | 0.00 0.01 | 0.97 0.97"]}, "curves_in_HSE06": {"columns": "x | Q in u½Å | the cell's energy in eV above its own minimum, of Ru_In(+1) | of Ru_In(0). Brackets mark a point that the curve leaves out, as one charge's electrons are changing their state there or before it, and a dash one that wasn't obtained.", "points": ["-3.97 | -9.97 | 2.598 | –", "-2.91 | -7.30 | 1.399 | –", "-1.90 | -4.78 | 0.599 | –", "-0.92 | -2.31 | 0.140 | (0.437)", "0.00 | 0.00 | 0.000 | 0.170", "0.25 | 0.63 | 0.010 | 0.097", "0.50 | 1.26 | 0.042 | 0.043", "0.75 | 1.88 | 0.094 | 0.011", "1.00 | 2.51 | 0.167 | 0.000", "1.90 | 4.78 | 0.602 | 0.144", "2.83 | 7.11 | 1.332 | 0.606", "3.77 | 9.47 | 2.361 | 1.403", "4.75 | 11.93 | 3.752 | 2.601"]}, "host_crystal": {"primitive_cell_Å": ["2.9534 -2.9534 0.0000", "-2.9534 0.0000 -2.9533", "2.9534 2.9534 0.0000"], "supercell_matrix": [[-3, -6, -3], [-3, 0, 3], [-3, 0, -3]], "nearest_image_Å": 17.7, "means_over_directions_in_r²SCAN": {"optical_permittivity": 9.74, "static_permittivity": 12.7, "mean_longitudinal_optical_phonon_meV": 42}, "masses_of_one_band_and_valley_in_HSE06": {"electron": {"density_of_states": 0.081, "harmonic_mean": 0.081}, "hole": {"density_of_states": 0.68, "harmonic_mean": 0.17}}}, "notes_on_the_results": {"notes_with_values_in_HSE06_unless_they_name_another_method": ["In this host bonds that should be equal can come out slightly unequal. "]}, "run_times": ["HSE06 relaxation and search for lower electronic states in our DFT code, 3 runs (216 atoms): 37 to 67 s each on one H100.", "HSE06 in our DFT code: both charges' relaxations, the points of both curves, and the searches for lower electronic states (216 atoms): 461 s on one H100.", "HSE06 relaxation of the perfect supercell, and band edges in the primitive cell, in our DFT code (216 atoms): 14 s on one H100.", "HSE06 electron–phonon couplings with the band edges in our DFT code (216 atoms): 314 s on one H100.", "DD-r²SCAN in our DFT code: both charges' relaxations, the points of both curves, and the searches for lower electronic states (216 atoms): 639 s on one H100.", "DD-r²SCAN relaxation of the perfect supercell, and band edges in the primitive cell, in our DFT code (216 atoms): 17 s on one H100.", "HISS in our DFT code: both charges' relaxations, the points of both curves, and the searches for lower electronic states (216 atoms): 658 s on one H100.", "HISS relaxation of the perfect supercell, and band edges in the primitive cell, in our DFT code (216 atoms): 27 s on one H100.", "r²SCAN in our DFT code: both charges' relaxations, the points of both curves, and the searches for lower electronic states (216 atoms): 1,966 s on 32 vCPUs (AMD EPYC).", "r²SCAN relaxation of the perfect supercell, and band edges in the primitive cell, in our DFT code (216 atoms): 38 s on 32 vCPUs (AMD EPYC)."]}